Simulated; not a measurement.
{"formula": "KFeSeS", "space_group": "C2", "property": "magnetocrystalline anisotropy and orbital moments", "method": {"name": "r²SCAN with spin–orbit coupling, in the projected form, by second variation, without the spins' canting", "program": "dft", "known_error": "On insulators with first-row d³ or high-spin d⁵ ions in our tests, it missed the measured anisotropy by up to 0.35 meV per magnetic atom. On eight of those in the DFT code, second variation missed by up to 0.13 meV, which was half of that crystal's measured value, and gave the wrong sign for one with a tiny anisotropy. r²SCAN has no unique form for spins that can tilt. On 60 random magnets with small cells, in the DFT code but with older PAW data and coarser k-meshes, the spin–orbit part in its multicollinear form, which we trust less, differed from the projected form's by a median of 21%, and had the other sign for 6."}, "notes": ["The anisotropy is for 0 K, and includes the dipolar energy. We haven't tested the orbital moments against measurements.", "The remaining notes are on the crystal's structure and ground state.", "Without a U, the gap in r²SCAN+rVV10 of a compound with moments on an open d shell can be several times too narrow.", "r²SCAN+rVV10 can choose the wrong magnetic order, or give one to a crystal that really has none."], "values": {"anisotropy_constant_MJ_per_m3": 0.11, "anisotropy_energy_meV_per_magnetic_atom": 0.073, "easy_axis": "b", "hard_axis": "[0.18 0 1]", "direction_is_clear_of_the_known_error": false, "orbital_moments_μB": {"spins along b": {"Fe1": 0.05, "Fe2": 0.049}, "spins along [401]": {"Fe1": 0.056, "Fe2": 0.043}}}, "structure": {"cell": {"a": 7.137, "b": 11.382, "c": 5.515, "beta": 113.65}, "sites": [["K", "2a", 0, 0, 0], ["K", "2b", 0, 0.28, 0.5], ["Fe", "2a", 0, 0.6421, 0], ["Fe", "2b", 0, 0.6496, 0.5], ["Se", "4c", 0.2063, 0.5268, 0.3624], ["S", "4c", 0.1923, 0.7521, 0.8565]], "relaxed_in": "r²SCAN+rVV10", "starting_structure": "a calculated one from the Materials Project"}, "ground_state": {"method": "r²SCAN+rVV10", "program": "dft", "energy_above_hull_meV_per_atom": 3, "magnetic_order": "ferrimagnetic"}, "notes_on_the_results": {"notes": ["In the calculated order, spins are opposed in all of the Fe1–Fe2 pairs at 2.76 Å. An element's sites are numbered as they come in the structure. The real crystal's pattern can be another.", "Spin–orbit coupling is added to the collinear state by second variation. In r²SCAN the spin moments within atomic spheres are Fe1 3.24, Fe2 −3.25 μB. Without spin–orbit coupling, and on a rough k-mesh, the gap is about 1.2 eV.", "The easiest direction comes out as b. Spins along [401] cost 0.073 meV per magnetic atom more, and along [0.18 0 1], the hardest, 0.159. The barrier between the first two is K = 0.114 MJ/m³. In our tests on insulators semilocal functionals have missed by as much as this K, so which direction is easiest is in some doubt.", "In meV per magnetic atom, the energy along [401] less that along b is made of +0.069 from spin–orbit coupling in second variation and +0.004 from the dipolar fields between the atoms (without a sample's shape). Half the change in each element's spin–orbit energy is K +0.000, Fe +0.015, Se +0.057, S −0.003. That splits what two elements cause together equally between them, and would add up to the first part if second order were exact.", "Orbital moments are means over a site's atoms, projected on orthogonalised (Löwdin) atomic orbitals, in second variation, and positive where parallel to the atom's spin.", "The dipolar part is summed over the spin density of the run without spin–orbit coupling. It leaves out each atom's field on itself, taking an atom to be all the points that lie nearest to it.", "In its projected form, r²SCAN sees the spin density only along the direction that is being tested, so a tilt of the spins away from that direction has no exchange field. Symmetry lets the spins cant when they lie along some of these directions. The projected form leaves out the energy of that canting, which can exceed the whole anisotropy, and reverse its sign. Second variation in the multicollinear form, which includes canting but can also give an ion a false anisotropy, above all one of spin ½, would make the whole energy along [401] less that along b +0.033 meV per magnetic atom, in place of +0.073.", "The finest k-mesh has 384 points, with a smearing of 0.05 eV. The directions are compared by their free energies at that smearing. The PAW data and the cutoff, of 561 eV, are the defaults of the DFT code.", "The remaining notes are on the crystal's structure and ground state.", "Its opposed Fe moments are equal, as in an antiferromagnet, and it counts as ferrimagnetic only because no symmetry relates their sites."]}, "run_times": {"this_property": ["r²SCAN single point (8 atoms, 48 k-points, spin-polarised): 21 s on 4 vCPUs (Intel Xeon).", "NumPy and SciPy, dipolar sum over the spin density: 8 s on 4 vCPUs (Intel Xeon).", "r²SCAN single point with force-theorem magnetic anisotropy, continued from the converged state, 3 runs (8 atoms, 48 k-points, spin-polarised): from 58 s to 3.7 min (384-point k-mesh for the non-self-consistent bands) on 4 vCPUs (Intel Xeon), summing to 7.3 min.", "Together these used 31 vCPU-minutes."]}}